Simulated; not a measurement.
{"formula": "NbO2F", "space_group": "Cc", "property": "relaxed structure and formation energy", "method": {"name": "r²SCAN", "program": "dft", "known_error": "On oxides and halides in our tests, it missed measured formation enthalpies by 0.07 eV per atom and volumes by 1% on average. Its competing phases and elements may have used one too. Put on one zero, their energies agreed within 0.13 meV per atom in nine of ten, but about one magnetic run in fifty ended in another state."}, "notes": ["The hull is built from a list of measured and predicted phases of these elements, in the same method. Most of those were relaxed by a learned potential and then loosely by DFT, which in a few left the potential's cell as it was.", "In our tests the cohesive energies of 22 transition metals missed by 0.4 eV per atom on average, and a compound carries its elements' errors in proportion.", "A label such as O1 counts that element's sites, in the structure's order.", "The formation energy is relative to bcc Nb, O₂ molecules and F₂ molecules.", "The gap in r²SCAN is typically 20 to 30% too narrow, by our tests."], "values": {"formation_energy_eV_per_atom": -3.061, "energy_above_hull_meV_per_atom": 37, "cohesive_energy_eV_per_atom": 6.31, "band_gap_eV": 2.78, "gap_is_direct": true, "least_direct_gap_eV": 2.78, "density_g_per_cm3": 4.03, "volume_Å3_per_atom": 14.81, "magnetic_order": "none", "dimensions_of_bonding": 3, "is_polar": true, "nearest_neighbours_Å": {"Nb–O": 1.83, "Nb–F": 2.1}, "neighbours": {"Nb": "4 O at 1.83 to 2.05 Å and 2 F at 2.10 and 2.12 Å [NbO₄F₂ octahedron, uneven bonds, angles 82 to 98°]", "O1": "2 Nb at 1.87 and 1.89 Å (158° apart)", "O2": "2 Nb at 1.83 and 2.05 Å (163° apart)", "F": "2 Nb at 2.10 and 2.12 Å (167° apart)"}, "shortest_distances_of_other_pairs_Å": {"Nb–Nb": 3.7}, "lowest_mixture_of_other_formulas": [{"formula": "Nb3O7F", "space_group": "Cm", "share_of_atoms": 0.688, "formation_energy_eV_per_atom": -2.963, "structure_is_by_analogy": true}, {"formula": "NbOF3", "space_group": "Cmcm", "share_of_atoms": 0.312, "formation_energy_eV_per_atom": -3.263, "structure_is_from": "our own calculations"}], "energy_above_that_mixture_meV_per_atom": -4}, "measured": ["Measured on NbO2F (alloy, Pm-3m): band gap 3.2 eV.", "Measured on NbO2F (alloy, Pm-3m): band gap 3.29 eV (UV-vis diffuse reflectance).", "Measured on NbO2F (cubic, Pm-3m): density 4 g/cm³ (298 K).", "Measured on NbO2F (Pm-3m): density 4 g/cm³.", "Measured on NbO2F (ReO3 type, Pm-3m): optical gap 3.1 eV (diffuse reflectance)."], "structure": {"cell": {"a": 9.389, "b": 5.545, "c": 5.595, "beta": 125.55}, "sites": [["Nb", "4a", 0, 0.2183, 0], ["O", "4a", 0.0391, 0.0274, 0.7668], ["O", "4a", 0.2614, 0.3016, 0.2713], ["F", "4a", 0.4859, 0.0246, 0.7671]], "relaxed_in": "r²SCAN", "before_relaxation": {"source": "a calculated one from the Materials Project", "space_group": "Cc", "cell": {"a": 9.269, "b": 5.504, "c": 5.61, "beta": 124.94}, "sites": [["Nb", "4a", 0, 0.2182, 0], ["O", "4a", 0.0463, 0.0438, 0.7611], ["O", "4a", 0.2563, 0.3218, 0.2748], ["F", "4a", 0.4697, 0.0381, 0.7687]]}}, "notes_on_the_results": {"notes": ["DFT reaches this structure both by itself and after a learned potential has taken the relaxation's first steps. No distortion of lower symmetry was looked for, except any that an order of spins or orbitals brings, so the crystal may be unstable against one.", "Through its 4 O and 2 F, Nb shares corners with 6 Nb (Nb–O/F–Nb 158 to 167°).", "The crystal lies 37 meV per atom above another structure of this formula, one from our own calculations in space group P3_121. That structure has a formation energy of −3.098 eV per atom and 15.0 Å³ per atom, and is listed with 12 atoms in its primitive cell. On its own mesh of k-points, that structure's gap is 3.0 eV in r²SCAN.", "No moments survive from a start with parallel spins.", "The band gap is direct, at Γ. The valence bands are as high at the zone-boundary point k = (0.5, 0.5, −0.5), to within 0.01 eV. Here k is in the reciprocal axes of the conventional cell."]}, "run_times": {"relaxation_and_ground_state": ["The learned potential PET-MAD, first guess at the structure, which DFT may not use (8 atoms): 16 s on 4 vCPUs (AMD EPYC).", "r²SCAN single point, 3 runs (8 atoms): from 9 s (72 k-points, spin-polarised) to 13 s (7×7×7 k-mesh) on 4 vCPUs (Intel Xeon), summing to 32 s.", "r²SCAN relaxation, 2 runs (8 atoms): 15 s (48 k-points, 6 steps) and 19 s (72 k-points, 8 steps) on 4 vCPUs (Intel Xeon).", "r²SCAN single point with band energies, 2 runs (8 atoms, 72 k-points): 15 s (bands at 40 k-points) and 21 s (bands at 143 k-points) on 4 vCPUs (Intel Xeon).", "Together these used 7.9 vCPU-minutes."]}}